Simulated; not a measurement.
{"formula": "Hg2GeSiP4", "space_group": "I-4", "property": "dielectric response", "method": {"name": "r²SCAN perturbation theory, at 0 K", "program": "dft", "known_error": "In our tests against measurements, in r²SCAN, electronic permittivities of main-group and closed-shell compounds were typically 4% too high (65 crystals), and static ones under 20 were 4% off (85, mostly measured at room temperature)."}, "notes": ["In our tests on crystals that have gaps under 1.5 eV and no Pb or Bi, the electronic permittivity was up to 40% off.", "The indices and the reflectance, at normal incidence, hold well below the gap and above the vibrations, and the polarisability is by Clausius and Mossotti's relation. A single permittivity is a mean over directions, and the single index and the reflectance follow from the mean electronic permittivity. The principal indices are listed lowest first, and the birefringence is their spread.", "Tensors have x along a and y in the plane of a and b, and a Born tensor is that of the atom at its site's listed position, with a row for each direction of the field. An element's sites are numbered in the structure's order.", "The listed frequencies are harmonic, at Γ and transverse, with each degenerate set given once. Stability away from Γ wasn't calculated.", "The static permittivity is for a cell that keeps its shape, so it leaves out any part from a piezoelectric strain.", "The values leave out spin–orbit coupling."], "caution": "Some of these results are doubtful; see the notes after them.", "values": {"static_permittivity": 17.4, "electronic_permittivity": 13.1, "ionic_permittivity": 4.36, "refractive_index": 3.62, "principal_refractive_indices": [3.588, 3.629, 3.629], "birefringence": 0.041, "reflectance_below_the_gap": 0.321, "electronic_polarisability_Å3_per_formula_unit": 33.3, "static_permittivity_tensor": [[17.5, 0, 0], [0, 17.5, 0], [0, 0, 17.2]], "electronic_permittivity_tensor": [[13.2, 0, 0], [0, 13.2, 0], [0, 0, 12.9]], "born_charges_e": [{"site": "Hg1", "mean": 2.39, "tensor": [[2.46, -0.16, 0], [0.16, 2.46, 0], [0, 0, 2.27]]}, {"site": "Hg2", "mean": 2.34, "tensor": [[2.51, 0.18, 0], [-0.18, 2.51, 0], [0, 0, 1.99]]}, {"site": "Ge", "mean": 2.33, "tensor": [[2.26, 0.22, 0], [-0.22, 2.26, 0], [0, 0, 2.46]]}, {"site": "Si", "mean": 2.21, "tensor": [[2.2, -0.02, 0], [0.02, 2.2, 0], [0, 0, 2.24]]}, {"site": "P", "mean": -2.32, "tensor": [[-2.34, 0.06, 0.22], [0.18, -2.37, -0.45], [0.23, -0.33, -2.24]]}], "infrared_active_frequencies_cm-1": [42, 58, 66, 108, 201, 246, 278, 290, 352, 366, 456, 459], "permittivity_that_each_adds": [0.33, 0.0, 0.65, 1.06, 0.43, 0.35, 0.19, 0.19, 0.42, 0.02, 0.47, 0.23], "other_optical_frequencies_cm-1": [301, 313, 364], "highest_polar_longitudinal_frequency_cm-1": 472}, "structure": {"cell": {"a": 5.691, "c": 10.748}, "sites": [["Hg", "2a", 0, 0, 0], ["Hg", "2c", 0, 0.5, 0.25], ["Ge", "2b", 0, 0, 0.5], ["Si", "2d", 0, 0.5, 0.75], ["P", "8g", 0.2124, 0.2562, 0.628]], "relaxed_in": "r²SCAN", "starting_structure": "a calculated one from the Open Quantum Materials Database"}, "ground_state": {"method": "r²SCAN", "program": "dft", "energy_above_hull_meV_per_atom": 4, "magnetic_order": "none"}, "notes_on_the_results": {"notes": ["The k-mesh may be coarse for the vibrations. It wasn't refined further, since a small error in their forces would change the static permittivity by under 4%.", "The least direct gap is only 0.99 eV in r²SCAN, whose gaps are usually too narrow, so the electronic permittivity and the figures that follow from it may be too large. In our tests r²SCAN's ε∞ was 7% above measurement in GaAs, but 29% in Cu₂O, whose band edge has d states.", "Of the 4.36 that the ions add to the mean permittivity, 1.06 comes from the vibration at 108 cm⁻¹ (kinetic energy 36% Ge, 32% Hg and 24% P), 0.65 from that at 66 cm⁻¹ (34% Hg, 30% Ge, 23% P and 12% Si) and 0.47 from that at 456 cm⁻¹ (56% Si and 44% P). The lowest vibration that adds 0.1 or more is at 42 cm⁻¹ (89% Hg), and adds 0.33. The polar vibrations' mean frequency, weighted by what each adds and taken over inverse squares, is 98 cm⁻¹.", "The lowest optical vibration's kinetic energy is 89% Hg, and the highest one's 51% Si and 49% P.", "The remaining notes are on the crystal's structure and ground state.", "Without spin–orbit coupling, a narrow gap in r²SCAN of a compound of Sb, Te, Hg or Tl can be too wide as well as too narrow."]}, "run_times": {"this_property": ["r²SCAN DFPT Γ-point phonons, permittivity and Born charges with their ground state (8 atoms, 128 k-points, 432-point k-mesh for the density and further k-points of its own for the field's response): 82 s on 16 vCPUs (AMD EPYC)."]}}